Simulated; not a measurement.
{"formula": "TiRhAl", "space_group": "P6_3/mmc", "property": "magnetic ground state among collinear orders", "method": {"name": "r²SCAN", "program": "dft", "known_error": "On metals with no moment on V to Ni or in an f shell in our tests, it told rightly whether a magnet has a net moment or is an antiferromagnet in 4 of 7, gave moments to 7 of 18 that have no magnetic order, and made weak magnets' moments several times too large. Its competing phases and elements may have used any of our builds. Put on one zero, their energies agreed within 0.13 meV per atom in nine of ten, but about one magnetic run in fifty ended in another state."}, "notes": ["The moments are spins alone, and a site's is that within a sphere whose radius is about 0.4 of its atom's shortest bond."], "caution": "Some of these results are doubtful; see the notes after them.", "structure": {"cell": {"a": 4.402, "c": 5.247}, "sites": [["Ti", "2a", 0, 0, 0], ["Rh", "2c", "1/3", "2/3", 0.25], ["Al", "2d", "1/3", "2/3", 0.75]], "relaxed_in": "r²SCAN", "starting_structure": "a calculated one from the Alexandria database"}, "values": {"magnetic_order": "antiferromagnetic", "kind_of_order_is_decided_in_this_method": true, "net_moment_μB_per_formula_unit": 0.0, "site_moments_μB": {"Ti": [0.34, -0.34]}, "list_of_orders": [{"order": "the ground state's order (spins opposed in half of the Ti–Ti pairs at 2.64 Å and 2/3 at 4.39 Å)", "energy_meV_per_magnetic_atom": -3.0}, {"order": "parallel spins", "energy_meV_per_magnetic_atom": 0}, {"order": "spins opposed in half of the Ti–Ti pairs at 2.64 Å and none at 4.39 Å", "energy_meV_per_magnetic_atom": 0.5}, {"order": "spins opposed in none of the Ti–Ti pairs at 2.64 Å and 2/3 at 4.39 Å", "energy_meV_per_magnetic_atom": 1.4}]}, "ground_state": {"method": "r²SCAN", "program": "dft", "energy_above_hull_meV_per_atom": 70}, "notes_on_the_results": {"notes": ["By their coarse meshes of k-points, the list's energies can be several meV off.", "Spins are opposed in half of the Ti–Ti pairs at 2.62 Å. The spins form (101) layers 1.5 Å apart, two up and two down. DFT often gives a metal weak moments that the real one lacks, so this one's may not be real.", "This is the lowest state found from seven collinear starts. The list's distances and energies, per Ti, are from rougher runs with fewer k-points, on the structure relaxed from parallel spins. With the two compared states relaxed and with the full k-points, this state lies 8.0 meV per Ti below parallel spins. The list leaves out the state without moments, which lies at +13.6.", "In its magnetic order, a distortion shifts atoms by up to 0.02 Å, which is averaged out in the structure that is given."]}}